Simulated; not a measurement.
{"formula": "IrSn4", "space_group": "Ccce", "property": "optical response and colour of a metal", "method": {"name": "r²SCAN", "program": "dft", "known_error": "In our tests on 21 metals, its reflectance near 633 nm missed the measured one by 4 percentage points in the median, but by 19 to 28 in copper, TiN and AuAl₂, and in an earlier test by 38 in VN."}, "notes": ["The spectrum is that of independent particles, without local fields or spin–orbit coupling. The free electrons' damping isn't calculated, but taken as 0.1 eV. The transitions between bands are smeared by 0.1 eV, and their lifetimes, which would smooth peaks and dips, are left out.", "A reflectance is a flat surface's at normal incidence, and the colour is that of its mirror reflection in daylight. They and ε are means over polarisations. The film is free-standing and has that mean ε, and the sunlight is AM1.5G. The sphere is far smaller than the wavelength, and a value for a range is a mean over photon energy. The dip is the lowest clear local minimum from 390 to 750 nm, and its place is only rough.", "The lowest plasmon is taken as the first energy at which ε₁ rises through zero with an ε₂ under 2, or under 5 if that zero is sharp. The strongest peak of energy loss can lie far higher. Over 8 eV ε₁ often grazes zero, so the plasmon can be many eV wide, and another zero could have counted. Its energy hasn't been tested against measurement.", "The remaining notes are on the crystal's structure and ground state.", "A real form can lie above another if it is made at high pressure or temperature. DFT can also misrank two forms, as r²SCAN puts rutile above anatase, and hcp Co above bcc.", "r²SCAN puts grey tin, the reference for Sn, about 0.1 eV per atom too far below white tin, the metal (against the real difference in Mehl et al., arXiv:2010.07168). So a metal's formation energy can be about 0.1 eV too high for each Sn atom, as our fit to measured intermetallics also finds, with a wide scatter. That changes its energy above the hull only where elemental Sn is a competing phase."], "caution": "The crystal's structure or ground state is in some doubt; see the notes after the results.", "values": {"unscreened_plasma_energy_of_free_electrons_eV": 4.39, "least_unscreened_plasma_energy_over_polarisations_eV": 3.9, "polarisation_of_plasmon_and_onset": "along c", "lowest_plasmon_eV": 15.07, "interband_onset_eV": null, "reflectance_percent": {"450 nm": 60, "550 nm": 59, "633 nm": 56, "650 nm": 56}, "permittivity_at_633_nm": {"ε1": 5.2, "ε2": 27}, "dip_in_reflectance": {"wavelength_nm": 630, "reflectance_percent": 56}, "interband_ε2": {"0.5 eV": 40, "0.75 eV": 48, "1 eV": 36, "1.25 eV": 30, "1.5 eV": 32, "2 eV": 27, "3 eV": 21, "5 eV": 8.6}, "colour_CIELAB": {"L*": 81, "a*": -1, "b*": -1, "C*": 2}, "sunlight_absorbed_by_an_opaque_piece_percent": 40, "daylight_through_a_10_nm_film_percent": 15, "width_of_hyperbolic_range_eV": 0.0, "absorption_of_a_small_sphere_in_water_um2_per_um3": {"400 to 700 nm": 10, "700 to 1350 nm": 4.2}, "mean_interband_ε2_from_800_to_2500_nm": 37}, "structure": {"origin_choice": 2, "cell": {"a": 6.328, "b": 11.552, "c": 6.341}, "sites": [["Ir", "4a", 0, 0.25, 0.25], ["Sn", "16i", 0.1761, 0.1228, 0.5748]], "relaxed_in": "r²SCAN", "starting_structure": "a calculated one from the Materials Project"}, "ground_state": {"method": "r²SCAN", "program": "dft", "energy_above_hull_meV_per_atom": 31, "magnetic_order": "none"}, "notes_on_the_results": {"notes": ["The free electrons' plasma energy is 4.39 eV (4.6 along a, 3.9 along b and 4.6 along c). The plasmon is given for light polarised along c, where the crystal conducts best. That polarisation's ε₁ first rises through zero at 1.22 eV, but with an ε₂ of 29 that is too damped to count as a plasmon. The lowest zero that is sharp, or has little loss, is the plasmon at 15.07 eV.", "Up to 8 eV, the mean ε₂ of the transitions between bands has a local peak of 49 at 0.7 eV. For light polarised along c, the ε₂ of the transitions between bands is already over 1 at 0.3 eV, the lowest energy that is looked at, so no onset is given. A clear window, in which it stays under 1 just above the plasmon, is looked for only where the plasmon lies under 5 eV.", "At 633 nm, depending on the polarisation, it reflects 56% along a, 57% along b and 55% along c, a contrast of 3 points by the unrounded values.", "The absorption of a small sphere of it in water has no strong, clear peak between 0.5 and 5 eV, but rises to 54 μm² per μm³ by 5 eV. The sphere's plasmon needs ε₁ near −3.5 and a small ε₂.", "From 0.55 eV to 1.22 eV, ε₁ is negative for one polarisation and positive for another, and that is the widest of several such stretches. But to count as hyperbolic it has to be larger in size than ε₂ in both, and no such range is 0.05 eV wide. Within that stretch it comes nearest at 1.04 eV, where ε is −9.1 + 40i along a, 7.4 + 32i along b and −3.8 + 36i along c.", "The remaining notes are on the crystal's structure and ground state.", "Another structure of this formula, one built by analogy with a form of RhSn₄, in space group P3_121, lies 18 meV per atom below the crystal."]}, "run_times": {"this_property": ["r²SCAN single point with independent-particle optics (10 atoms, 300 k-points, 76 empty bands): 45 min on 4 vCPUs (AMD EPYC)."]}}